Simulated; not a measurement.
{"material": "Ir₂Si on 4H-SiC(0001)", "family": "contacts to silicon carbide", "design": {"semiconductor": "4H-SiC", "face": "(0001)", "contact": "Ir2Si"}, "name": "Ir₂Si on 4H-SiC(0001)", "semiconductor": "4H-SiC", "semiconductor_face": "(0001)", "contact": "Ir2Si", "contact_structure": "Co₂Si type", "contact_space_group": "Pnma", "spin": "none, so any magnetic order is left out", "terminating_element": null, "segregated_element": null, "method": "Periodic cells of alternating semiconductor and contact, each with two interfaces and its own orientation of the contact, which takes the strain. The learned potential PET-MAD chose each cell's endings and arrangement. Our DFT code then relaxed all but the semiconductor's middle in r²SCAN (PAW, 480 eV). A barrier joins r²SCAN's Fermi level to the bulk's HSE06 band edges through the electrostatic potential in that middle, with spin–orbit coupling in the valence edge. It is the named face's, and the interface energy is the mean of that face's and the opposite one's. The interface energy is against the bulk semiconductor and the strained contact, whose strain energy is the learned potential's, at the chemical potentials given, which are in the middle of any range that is left free, and against the pure element for any added atoms. That with no reservoir has each cell at the potentials that favour it least, of those that the two crystals allow. A relaxation has settled once its forces are under 0.12 eV/Å and the next step promises under 0.03 eV, or once they are under 0.35 eV/Å and two steps have gained under 0.03 eV.", "check_against_measurements": {"summary": "This method failed its comparison with measurements on such contacts. Against 8 published barriers of cleanly laid or reacted contacts on bare 6H-SiC, it was 0.39 eV off (root mean square), and 0.18 eV too high on average. Seven more, on oxygen-covered 3C-SiC, were 0.71 eV too low. Over all 15, the difference between two contacts was 0.51 eV off, which is worse than the 0.41 eV of predicting none, and had the right sign in only 12 of 23 pairs that differ by 0.2 eV or more. Most compounds, and interface energies, are unchecked. The calculated gaps are 0.11 to 0.14 eV under the measured ones in Hara's thesis (Kyoto University). So these values are this method's, and aren't known to be a real contact's.", "properties": {}}, "notes": ["on this polar face the barrier is rough, as the potential's slope in the semiconductor's middle is followed in a straight line to the face", "every interface is clean and at 0 K; the search lets the outer 3 to 4 Å of each crystal mix, which for a reactive metal can take up most or all of the contact, as that may be only 11 Å thick", "the search is short and can miss the lowest arrangement, and the barriers have no image lowering or band bending", "the k-mesh is shifted to leave out the zone's centre, so states at a band's very edge aren't sampled; a negative barrier means that the Fermi level lies in the band, and its size is rough", "VASP supplied the band edges' small steps from the k-mesh to the true extrema, and the spin–orbit shift", "the search could add or remove outer atoms, so the element that meets the contact needn't be the one that usually ends this face"], "caution": "Some of these results are doubtful; see the notes after them.", "electron_barrier_eV": 1.86, "hole_barrier_eV": 1.28, "hse06_band_gap_eV": 3.14, "interface_energy_J_per_m2": 1.1, "interface_energy_with_no_reservoir_J_per_m2": 1.58, "values_are": "means over the cells", "cells_without_a_result": 0, "barrier_standard_error_eV": 0.19, "barrier_standard_error_is": "from the 0.27 eV by which such a contact's cells usually scatter", "chemical_potentials_against_the_elements_eV": {"Si": -0.36, "C": -0.36, "Ir": -0.56}, "cells": [{"contact_face": "(001)", "contact_strains_percent": [2.9, 0.9], "area_angstrom2": 65.5, "formula": "C72Ir57Si111", "electron_barrier_eV": 1.97, "hole_barrier_eV": 1.16, "interface_energy_J_per_m2": 1.12, "rough_electron_barrier_at_the_opposite_face_eV": 1.42, "k_mesh": [6, 2, 1], "largest_force_eV_per_angstrom": 0.085, "relaxation_settled": true, "thickest_mixed_layer_angstrom": 0.0, "contact_atoms": 87, "contact_atoms_over_3.6_angstrom_from_the_semiconductors": 70, "structure_from_the_learned_potential": {"lattice_angstrom": [[-4.614, 2.664, 0.0], [-6.152, -10.655, 0.0], [5.321, 4.035, 43.566]], "species": ["Ir", "Ir", "Ir", "Si", "Si", "Si", "Ir", "Ir", "Ir", "Ir", "Si", "Si", "Si", "Ir", "Ir", "Ir", "Ir", "Ir", "Si", "Si", "Si", "Si", "Si", "Si", "Si", "Si", "C", "C", "C", "C", "C", "C", "C", "C", "Si", "Si", "Si", "Si", "Si", "Si", "Si", "Si", "C", "C", "C", "C", "C", "C", "C", "C", "Si", "Si", "Si", "Si", "Si", "Si", "Si", "Si", "C", "C", "C", "C", "C", "C", "C", "C", "Si", "Si", "Si", "Si", "Si", "Si", "Si", "Si", "C", "C", "C", "C", "C", "C", "C", "C", "Si", "Si", "Si", "Si", "Si", "Si", "Si", "Si", "C", "C", "C", "C", "C", "C", "C", "C", "Si", "Si", "Si", "Si", "Si", "Si", "Si", "Si", "C", "C", "C", "C", "C", "C", "C", "C", "Si", "Si", "Si", "Si", "Si", "Si", "Si", "Si", "C", "C", "C", "C", "C", "C", "C", "C", "Si", "Si", "Si", "Si", "Si", "Si", "Si", "Si", "C", "C", "C", "C", "C", "C", "C", "C", "Si", "Si", "Si", "Si", "Si", "Si", "Si", "Si", "C", "C", "C", "C", "C", "C", "C", "C", "Si", "Si", "Si", "Si", "Si", "Si", "Si", "Si", "Si", "Si", "Si", "Ir", "Si", "Ir", "Ir", "Ir", "Ir", "Ir", "Si", "Si", "Si", "Ir", "Ir", "Ir", "Ir", "Ir", "Ir", "Si", "Si", "Si", "Ir", "Ir", "Ir", "Ir", "Ir", "Ir", "Si", "Si", "Si", "Ir", "Ir", "Ir", "Ir", "Ir", "Ir", "Si", "Si", "Si", "Ir", "Ir", "Ir", "Ir", "Ir", "Ir", "Si", "Si", "Si", "Ir", "Ir", "Ir", "Ir", "Ir", "Ir", "Si", "Si", "Si", "Ir", "Ir", "Ir", "Ir", "Ir", "Ir", "Si", "Si", "Si", "Ir", "Ir", "Ir"], "cartesian_positions_angstrom": [[-6.002, -7.192, -16.752], [-3.897, -3.646, -16.673], [-1.869, -0.136, -16.669], [-3.828, -6.02, -15.954], [-5.934, -9.666, -15.953], [-1.808, -2.516, -15.942], [-4.409, -1.01, -15.734], [-8.503, -8.186, -15.73], [-6.392, -4.529, -15.732], [-8.895, -5.525, -14.812], [-6.849, -6.701, -14.551], [-4.636, -3.406, -14.461], [-2.437, 0.387, -14.455], [-4.572, 1.356, -13.898], [-6.538, -2.044, -13.885], [-2.791, -1.942, -13.707], [-6.692, -8.973, -13.658], [-4.808, -5.699, -13.661], [-9.097, -5.402, -12.439], [-4.713, -2.247, -12.322], [-3.495, -0.125, -12.322], [-5.9, -0.15, -12.298], [-7.614, -3.2, -12.201], [-10.263, -7.794, -12.203], [-7.864, -7.68, -12.107], [-6.514, -5.338, -12.11], [-4.64, -2.674, -10.457], [-3.084, 0.022, -10.457], [-4.619, -7.992, -10.449], [-6.146, -0.008, -10.423], [-10.736, -7.977, -10.385], [-7.692, -2.702, -10.384], [-7.68, -7.974, -10.273], [-6.165, -5.348, -10.275], [-1.531, -0.878, -9.845], [-3.084, -3.568, -9.844], [-6.139, -8.865, -9.76], [-4.618, -0.889, -9.767], [-4.623, -6.238, -9.76], [-9.22, -8.877, -9.741], [-6.153, -3.565, -9.741], [-7.711, -6.206, -9.692], [-1.541, -0.887, -7.928], [-3.08, -3.554, -7.928], [-4.613, -0.891, -7.89], [-6.142, -8.88, -7.868], [-4.611, -6.227, -7.868], [-3.08, 1.763, -7.863], [-6.145, -3.546, -7.863], [-7.704, -6.209, -7.824], [-3.072, -1.78, -7.27], [-1.534, 0.88, -7.25], [-6.156, -1.772, -7.254], [-4.622, 0.886, -7.254], [-4.607, -4.443, -7.249], [-6.152, -7.106, -7.226], [-9.233, -7.111, -7.219], [-7.688, -4.434, -7.219], [-4.62, 0.886, -5.359], [-7.69, -9.772, -5.354], [-9.23, -7.109, -5.335], [-6.15, -7.105, -5.339], [-7.686, -4.436, -5.335], [-4.61, -4.438, -5.354], [-6.154, -1.771, -5.359], [-3.075, -1.777, -5.368], [-3.078, 1.77, -4.723], [-6.154, -8.883, -4.719], [-7.69, -6.216, -4.718], [-4.612, -6.213, -4.719], [-6.149, -3.548, -4.723], [-3.075, -3.55, -4.726], [-4.614, -0.889, -4.73], [-1.54, -0.891, -4.726], [-3.076, 1.776, -2.836], [-6.152, -8.879, -2.836], [-7.69, -6.215, -2.836], [-4.614, -6.215, -2.836], [-6.152, -3.552, -2.836], [-3.076, -3.552, -2.836], [-4.614, -0.888, -2.836], [-1.538, -0.888, -2.836], [-7.69, -7.991, -2.205], [-4.614, -7.991, -2.205], [-6.152, -5.327, -2.205], [-7.69, -2.664, -2.205], [-4.614, -2.664, -2.205], [-6.152, 0.0, -2.205], [-3.076, 0.0, -2.205], [0.0, 0.0, -2.205], [-7.69, -7.991, -0.312], [-4.614, -7.991, -0.312], [-6.152, -5.327, -0.312], [-7.69, -2.664, -0.312], [-4.614, -2.664, -0.312], [-6.152, 0.0, -0.312], [-3.076, 0.0, -0.312], [0.0, 0.0, -0.312], [-3.076, 1.776, 0.312], [-6.152, -8.879, 0.312], [-7.69, -6.215, 0.312], [-4.614, -6.215, 0.312], [-6.152, -3.552, 0.312], [-3.076, -3.552, 0.312], [-4.614, -0.888, 0.312], [-1.538, -0.888, 0.312], [-3.076, 1.776, 2.199], [-6.152, -8.879, 2.199], [-7.69, -6.215, 2.199], [-4.614, -6.215, 2.199], [-6.152, -3.552, 2.199], [-3.076, -3.552, 2.199], [-4.614, -0.888, 2.199], [-1.538, -0.888, 2.199], [-4.614, 0.888, 2.83], [-7.69, -9.767, 2.83], [-9.227, -7.103, 2.83], [-6.152, -7.103, 2.83], [-7.69, -4.44, 2.83], [-4.614, -4.44, 2.83], [-6.152, -1.776, 2.83], [-3.076, -1.776, 2.83], [-4.611, 0.894, 4.725], [-7.691, -9.762, 4.724], [-9.224, -7.101, 4.726], [-6.148, -7.104, 4.719], [-7.689, -4.44, 4.726], [-4.617, -4.437, 4.724], [-6.154, -1.778, 4.725], [-3.073, -1.775, 4.73], [-3.075, 1.783, 5.359], [-6.154, -8.879, 5.345], [-7.68, -6.219, 5.349], [-4.613, -6.211, 5.345], [-6.156, -3.553, 5.359], [-3.078, -3.556, 5.354], [-4.617, -0.884, 5.345], [-1.533, -0.881, 5.354], [-4.627, -0.878, 7.227], [-4.614, -6.214, 7.227], [-6.151, -8.876, 7.227], [-1.53, -0.873, 7.242], [-3.083, -3.562, 7.242], [-7.668, -6.226, 7.236], [-6.159, -3.556, 7.254], [-9.226, -8.867, 7.254], [-9.214, -5.332, 7.822], [-3.083, 0.001, 7.857], [-4.616, -2.655, 7.857], [-1.558, -2.65, 7.87], [-6.146, -10.629, 7.899], [-7.675, -7.997, 7.893], [-6.138, -5.334, 7.893], [-7.707, -2.678, 7.9], [-9.184, -5.35, 9.66], [-3.098, -0.002, 9.725], [-4.621, -2.641, 9.725], [-1.594, -2.629, 9.753], [-6.13, -10.594, 9.819], [-3.117, -5.373, 9.821], [-7.662, -8.005, 9.819], [-6.124, -5.341, 9.819], [-4.676, -0.85, 10.362], [-3.081, 1.756, 10.382], [-6.136, -3.534, 10.383], [-7.698, -6.208, 10.382], [-1.535, -0.833, 10.439], [-3.12, -3.578, 10.44], [-6.053, -8.78, 10.507], [-4.648, -6.346, 10.508], [-3.197, -1.703, 12.54], [-3.186, 0.96, 12.597], [-5.496, -3.047, 12.598], [-5.274, -7.608, 12.636], [-7.284, -6.45, 12.707], [-5.1, -0.605, 12.747], [-1.294, -0.563, 12.828], [-3.234, -3.924, 12.83], [-5.619, -5.044, 13.962], [-7.668, -8.593, 13.965], [-8.252, -3.641, 14.125], [-10.197, -7.011, 14.124], [-1.892, -2.458, 14.494], [-6.275, -2.451, 14.778], [-4.093, 1.335, 14.778], [-8.139, -5.955, 14.842], [-1.864, -0.244, 15.629], [-5.812, -7.297, 15.61], [-3.796, -3.592, 15.63], [-5.869, -4.898, 16.384], [-7.924, -8.452, 16.386], [-3.826, -1.344, 16.415], [-7.961, -3.728, 16.604], [-9.987, -7.232, 16.603], [-5.862, -0.174, 16.673], [-7.497, -6.331, 17.7], [-3.428, 0.823, 17.704], [-5.505, -2.777, 17.703], [-4.997, -7.775, 17.882], [-0.924, -0.656, 17.866], [-2.975, -4.208, 17.865], [-5.029, -5.383, 18.637], [-7.083, -8.94, 18.637], [-2.991, -1.826, 18.671], [-7.336, -4.056, 19.39], [-9.382, -7.598, 19.389], [-5.28, -0.502, 19.41], [-7.3, -6.443, 20.148], [-3.2, 0.663, 20.147], [-5.254, -2.892, 20.147], [-5.209, -7.65, 20.335], [-1.111, -0.537, 20.34], [-3.169, -4.099, 20.339], [-5.653, -5.031, 21.453], [-7.702, -8.581, 21.452], [-3.6, -1.48, 21.466], [-8.171, -3.573, 21.637], [-10.219, -7.121, 21.636], [-6.125, -0.016, 21.636], [-8.133, -5.962, 22.399], [-4.032, 1.139, 22.399], [-6.082, -2.41, 22.399], [-5.818, -7.295, 23.14], [-1.716, -0.176, 23.135], [-3.781, -3.752, 23.135], [-5.849, -4.917, 23.916], [-7.895, -8.46, 23.914], [-3.823, -1.346, 23.89], [-7.948, -3.702, 24.074], [-9.998, -7.254, 24.073], [-5.917, -0.14, 24.066], [-7.532, -6.309, 25.173], [-3.414, 0.795, 25.187], [-5.476, -2.775, 25.188], [-5.009, -7.769, 25.411], [-0.889, -0.654, 25.395], [-2.96, -4.24, 25.396], [-5.067, -5.384, 26.193], [-7.102, -8.906, 26.191], [-2.97, -1.841, 26.118]]}, "structure_relaxed_in_r2scan": {"lattice_angstrom": [[-4.614, 2.664, 0.0], [-6.152, -10.655, 0.0], [5.293, 4.046, 43.584]], "species": ["Ir", "Ir", "Ir", "Si", "Si", "Si", "Ir", "Ir", "Ir", "Ir", "Si", "Si", "Si", "Ir", "Ir", "Ir", "Ir", "Ir", "Si", "Si", "Si", "Si", "Si", "Si", "Si", "Si", "C", "C", "C", "C", "C", "C", "C", "C", "Si", "Si", "Si", "Si", "Si", "Si", "Si", "Si", "C", "C", "C", "C", "C", "C", "C", "C", "Si", "Si", "Si", "Si", "Si", "Si", "Si", "Si", "C", "C", "C", "C", "C", "C", "C", "C", "Si", "Si", "Si", "Si", "Si", "Si", "Si", "Si", "C", "C", "C", "C", "C", "C", "C", "C", "Si", "Si", "Si", "Si", "Si", "Si", "Si", "Si", "C", "C", "C", "C", "C", "C", "C", "C", "Si", "Si", "Si", "Si", "Si", "Si", "Si", "Si", "C", "C", "C", "C", "C", "C", "C", "C", "Si", "Si", "Si", "Si", "Si", "Si", "Si", "Si", "C", "C", "C", "C", "C", "C", "C", "C", "Si", "Si", "Si", "Si", "Si", "Si", "Si", "Si", "C", "C", "C", "C", "C", "C", "C", "C", "Si", "Si", "Si", "Si", "Si", "Si", "Si", "Si", "C", "C", "C", "C", "C", "C", "C", "C", "Si", "Si", "Si", "Si", "Si", "Si", "Si", "Si", "Si", "Si", "Si", "Ir", "Si", "Ir", "Ir", "Ir", "Ir", "Ir", "Si", "Si", "Si", "Ir", "Ir", "Ir", "Ir", "Ir", "Ir", "Si", "Si", "Si", "Ir", "Ir", "Ir", "Ir", "Ir", "Ir", "Si", "Si", "Si", "Ir", "Ir", "Ir", "Ir", "Ir", "Ir", "Si", "Si", "Si", "Ir", "Ir", "Ir", "Ir", "Ir", "Ir", "Si", "Si", "Si", "Ir", "Ir", "Ir", "Ir", "Ir", "Ir", "Si", "Si", "Si", "Ir", "Ir", "Ir", "Ir", "Ir", "Ir", "Si", "Si", "Si", "Ir", "Ir", "Ir"], "cartesian_positions_angstrom": [[-5.981, -7.202, -16.759], [-3.894, -3.644, -16.665], [-1.866, -0.134, -16.664], [-3.795, -6.044, -15.952], [-5.89, -9.673, -15.952], [-1.788, -2.521, -15.937], [-4.397, -1.013, -15.729], [-8.459, -8.199, -15.766], [-6.356, -4.556, -15.766], [-8.87, -5.533, -14.807], [-6.846, -6.702, -14.572], [-4.622, -3.423, -14.444], [-2.421, 0.388, -14.442], [-4.544, 1.35, -13.924], [-6.516, -2.065, -13.921], [-2.768, -1.953, -13.706], [-6.688, -8.962, -13.668], [-4.81, -5.708, -13.669], [-9.02, -5.447, -12.428], [-4.699, -2.228, -12.307], [-3.496, -0.142, -12.307], [-5.89, -0.152, -12.291], [-7.624, -3.185, -12.21], [-10.28, -7.786, -12.21], [-7.865, -7.719, -12.103], [-6.475, -5.31, -12.103], [-4.641, -2.666, -10.453], [-3.089, 0.026, -10.452], [-4.608, -7.994, -10.44], [-6.149, -0.001, -10.42], [-10.735, -7.974, -10.392], [-7.69, -2.698, -10.392], [-7.678, -7.975, -10.271], [-6.159, -5.344, -10.271], [-1.533, -0.871, -9.843], [-3.086, -3.565, -9.842], [-6.135, -8.864, -9.758], [-4.621, -0.884, -9.761], [-4.619, -6.237, -9.757], [-9.22, -8.872, -9.736], [-6.154, -3.56, -9.735], [-7.702, -6.207, -9.686], [-1.54, -0.88, -7.925], [-3.082, -3.552, -7.925], [-4.612, -0.888, -7.886], [-6.137, -8.879, -7.867], [-4.608, -6.228, -7.867], [-3.079, 1.768, -7.86], [-6.146, -3.546, -7.859], [-7.7, -6.209, -7.823], [-3.07, -1.778, -7.271], [-1.532, 0.886, -7.248], [-6.158, -1.77, -7.255], [-4.622, 0.891, -7.254], [-4.608, -4.443, -7.249], [-6.149, -7.105, -7.224], [-9.23, -7.107, -7.215], [-7.688, -4.435, -7.216], [-4.622, 0.887, -5.359], [-7.691, -9.77, -5.352], [-9.23, -7.107, -5.333], [-6.149, -7.104, -5.337], [-7.687, -4.435, -5.333], [-4.611, -4.436, -5.353], [-6.155, -1.769, -5.36], [-3.076, -1.776, -5.368], [-3.08, 1.772, -4.723], [-6.154, -8.881, -4.718], [-7.689, -6.215, -4.717], [-4.612, -6.212, -4.718], [-6.15, -3.547, -4.723], [-3.076, -3.548, -4.725], [-4.615, -0.887, -4.73], [-1.541, -0.889, -4.725], [-3.076, 1.776, -2.836], [-6.152, -8.879, -2.836], [-7.69, -6.215, -2.836], [-4.614, -6.215, -2.836], [-6.152, -3.552, -2.836], [-3.076, -3.552, -2.836], [-4.614, -0.888, -2.836], [-1.538, -0.888, -2.836], [-7.69, -7.991, -2.205], [-4.614, -7.991, -2.205], [-6.152, -5.327, -2.205], [-7.69, -2.664, -2.205], [-4.614, -2.664, -2.205], [-6.152, 0.0, -2.205], [-3.076, 0.0, -2.205], [0.0, 0.0, -2.205], [-7.69, -7.991, -0.312], [-4.614, -7.991, -0.312], [-6.152, -5.327, -0.312], [-7.69, -2.664, -0.312], [-4.614, -2.664, -0.312], [-6.152, 0.0, -0.312], [-3.076, 0.0, -0.312], [0.0, 0.0, -0.312], [-3.076, 1.776, 0.312], [-6.152, -8.879, 0.312], [-7.69, -6.215, 0.312], [-4.614, -6.215, 0.312], [-6.152, -3.552, 0.312], [-3.076, -3.552, 0.312], [-4.614, -0.888, 0.312], [-1.538, -0.888, 0.312], [-3.076, 1.776, 2.199], [-6.152, -8.879, 2.199], [-7.69, -6.215, 2.199], [-4.614, -6.215, 2.199], [-6.152, -3.552, 2.199], [-3.076, -3.552, 2.199], [-4.614, -0.888, 2.199], [-1.538, -0.888, 2.199], [-4.614, 0.888, 2.83], [-7.69, -9.767, 2.83], [-9.227, -7.103, 2.83], [-6.152, -7.103, 2.83], [-7.69, -4.44, 2.83], [-4.614, -4.44, 2.83], [-6.152, -1.776, 2.83], [-3.076, -1.776, 2.83], [-4.61, 0.892, 4.721], [-7.69, -9.766, 4.721], [-9.226, -7.101, 4.724], [-6.15, -7.104, 4.717], [-7.69, -4.441, 4.724], [-4.614, -4.439, 4.721], [-6.152, -1.782, 4.721], [-3.074, -1.777, 4.727], [-3.073, 1.781, 5.355], [-6.154, -8.879, 5.346], [-7.681, -6.219, 5.35], [-4.615, -6.213, 5.346], [-6.155, -3.557, 5.356], [-3.075, -3.558, 5.351], [-4.617, -0.886, 5.344], [-1.532, -0.885, 5.351], [-4.624, -0.882, 7.221], [-4.615, -6.218, 7.229], [-6.151, -8.877, 7.229], [-1.531, -0.878, 7.237], [-3.082, -3.563, 7.238], [-7.668, -6.228, 7.238], [-6.16, -3.556, 7.25], [-9.228, -8.87, 7.249], [-9.212, -5.336, 7.825], [-3.082, -0.002, 7.854], [-4.615, -2.657, 7.854], [-1.555, -2.654, 7.864], [-6.147, -10.633, 7.893], [-7.678, -8.001, 7.893], [-6.138, -5.333, 7.893], [-7.707, -2.679, 7.894], [-9.191, -5.35, 9.672], [-3.095, -0.005, 9.721], [-4.62, -2.645, 9.722], [-1.594, -2.633, 9.75], [-6.137, -10.596, 9.823], [-3.119, -5.37, 9.824], [-7.672, -8.006, 9.82], [-6.131, -5.338, 9.821], [-4.674, -0.853, 10.353], [-3.09, 1.754, 10.378], [-6.14, -3.53, 10.378], [-7.7, -6.21, 10.373], [-1.537, -0.839, 10.43], [-3.12, -3.577, 10.43], [-6.067, -8.779, 10.497], [-4.658, -6.34, 10.496], [-3.221, -1.692, 12.563], [-3.167, 0.979, 12.595], [-5.507, -3.075, 12.595], [-5.269, -7.614, 12.668], [-7.264, -6.462, 12.703], [-5.119, -0.596, 12.752], [-1.32, -0.567, 12.828], [-3.245, -3.901, 12.828], [-5.584, -5.063, 13.983], [-7.636, -8.616, 13.982], [-8.246, -3.649, 14.177], [-10.191, -7.018, 14.177], [-1.858, -2.48, 14.515], [-6.265, -2.443, 14.764], [-4.093, 1.318, 14.764], [-8.131, -5.961, 14.83], [-1.857, -0.236, 15.659], [-5.844, -7.282, 15.668], [-3.801, -3.603, 15.659], [-5.903, -4.872, 16.376], [-7.961, -8.436, 16.376], [-3.843, -1.334, 16.419], [-7.975, -3.709, 16.62], [-10.004, -7.223, 16.62], [-5.875, -0.161, 16.697], [-7.515, -6.317, 17.73], [-3.42, 0.817, 17.731], [-5.495, -2.776, 17.731], [-4.99, -7.775, 17.915], [-0.901, -0.647, 17.885], [-2.967, -4.225, 17.886], [-5.054, -5.381, 18.654], [-7.095, -8.917, 18.654], [-3.01, -1.815, 18.682], [-7.355, -4.047, 19.421], [-9.401, -7.592, 19.421], [-5.298, -0.495, 19.433], [-7.294, -6.445, 20.163], [-3.195, 0.665, 20.157], [-5.25, -2.895, 20.158], [-5.216, -7.645, 20.356], [-1.119, -0.53, 20.337], [-3.178, -4.095, 20.337], [-5.655, -5.023, 21.485], [-7.706, -8.575, 21.485], [-3.604, -1.472, 21.48], [-8.193, -3.563, 21.679], [-10.24, -7.108, 21.678], [-6.15, -0.002, 21.652], [-8.132, -5.961, 22.424], [-4.035, 1.152, 22.404], [-6.092, -2.411, 22.404], [-5.827, -7.292, 23.178], [-1.718, -0.175, 23.163], [-3.785, -3.754, 23.163], [-5.874, -4.903, 23.934], [-7.919, -8.446, 23.933], [-3.838, -1.337, 23.896], [-7.967, -3.698, 24.12], [-10.009, -7.236, 24.12], [-5.912, -0.14, 24.058], [-7.536, -6.305, 25.216], [-3.419, 0.794, 25.208], [-5.474, -2.766, 25.209], [-5.008, -7.764, 25.445], [-0.883, -0.662, 25.405], [-2.945, -4.234, 25.406], [-5.075, -5.374, 26.225], [-7.113, -8.902, 26.225], [-2.976, -1.834, 26.123]]}}, {"contact_face": "(011)", "contact_strains_percent": [6.8, 0.9], "area_angstrom2": 49.2, "formula": "C54Ir27Si76", "electron_barrier_eV": 1.74, "hole_barrier_eV": 1.4, "interface_energy_J_per_m2": 1.08, "rough_electron_barrier_at_the_opposite_face_eV": 1.3, "k_mesh": [6, 4, 1], "largest_force_eV_per_angstrom": 0.086, "relaxation_settled": true, "thickest_mixed_layer_angstrom": 1.6, "contact_atoms": 41, "contact_atoms_over_3.6_angstrom_from_the_semiconductors": 19, "structure_from_the_learned_potential": {"lattice_angstrom": [[0.0, 5.327, 0.0], [-9.227, 0.0, 0.0], [0.034, 0.92, 37.204]], "species": ["Ir", "Ir", "Si", "Si", "Si", "Si", "Si", "Ir", "Ir", "Ir", "Ir", "Ir", "Si", "Si", "Si", "Si", "Si", "Si", "C", "C", "C", "C", "C", "C", "Si", "Si", "Si", "Si", "Si", "Si", "C", "C", "C", "C", "C", "C", "Si", "Si", "Si", "Si", "Si", "Si", "C", "C", "C", "C", "C", "C", "Si", "Si", "Si", "Si", "Si", "Si", "C", "C", "C", "C", "C", "C", "Si", "Si", "Si", "Si", "Si", "Si", "C", "C", "C", "C", "C", "C", "Si", "Si", "Si", "Si", "Si", "Si", "C", "C", "C", "C", "C", "C", "Si", "Si", "Si", "Si", "Si", "Si", "C", "C", "C", "C", "C", "C", "Si", "Si", "Si", "Si", "Si", "Si", "C", "C", "C", "C", "C", "C", "Si", "Si", "Si", "Si", "Si", "Si", "C", "C", "C", "C", "C", "C", "Si", "Si", "Si", "Si", "Si", "Si", "Si", "Si", "Si", "Ir", "Ir", "Ir", "Ir", "Ir", "Ir", "Si", "Si", "Si", "Si", "Ir", "Ir", "Ir", "Ir", "Ir", "Ir", "Ir", "Ir", "Si", "Si", "Si", "Si", "Ir", "Ir", "Ir", "Ir", "Ir", "Ir"], "cartesian_positions_angstrom": [[-4.831, 4.486, -16.137], [0.007, 5.248, -15.995], [-8.995, 2.359, -15.96], [-5.449, 2.179, -15.792], [-2.816, 2.078, -15.26], [-2.705, 4.794, -15.222], [-7.047, 4.932, -15.1], [-1.0, 3.411, -14.21], [-4.412, 0.822, -13.78], [-8.082, 1.36, -13.728], [-5.876, 3.394, -13.709], [-1.486, 0.759, -13.634], [-6.344, 0.105, -12.465], [-9.036, 5.049, -12.284], [-7.69, 3.058, -12.236], [-3.054, 5.049, -12.22], [-1.914, 2.63, -12.182], [-4.313, 2.631, -12.171], [-6.183, 0.026, -10.486], [-0.004, 5.317, -10.397], [-7.678, 2.696, -10.378], [-3.078, 5.303, -10.368], [-1.532, 2.653, -10.357], [-4.611, 2.64, -10.335], [-9.211, 1.77, -9.797], [-4.648, 4.441, -9.794], [-6.164, 1.773, -9.784], [-7.688, 4.46, -9.752], [-1.528, 4.432, -9.747], [-3.074, 1.756, -9.727], [-9.223, 1.772, -7.893], [-4.629, 4.443, -7.896], [-6.156, 1.769, -7.886], [-7.685, 4.446, -7.87], [-1.536, 4.438, -7.869], [-3.073, 1.766, -7.855], [-3.083, 3.553, -7.246], [-6.154, 3.547, -7.245], [-9.223, 3.546, -7.244], [-4.621, 0.884, -7.24], [-7.689, 0.889, -7.239], [-1.529, 0.886, -7.236], [-9.226, 3.549, -5.352], [-1.534, 0.888, -5.347], [-6.151, 3.549, -5.352], [-7.69, 0.888, -5.348], [-3.079, 3.553, -5.354], [-4.616, 0.886, -5.35], [-7.689, 4.439, -4.724], [-9.226, 1.775, -4.72], [-4.615, 4.438, -4.722], [-6.152, 1.774, -4.722], [-1.538, 4.438, -4.724], [-3.076, 1.775, -4.725], [-7.69, 4.44, -2.836], [-9.227, 1.776, -2.836], [-4.614, 4.44, -2.836], [-6.152, 1.776, -2.836], [-1.538, 4.44, -2.836], [-3.076, 1.776, -2.836], [-6.152, 5.327, -2.205], [-7.69, 2.664, -2.205], [-3.076, 5.327, -2.205], [-4.614, 2.664, -2.205], [0.0, 0.0, -2.205], [-1.538, 2.664, -2.205], [-6.152, 5.327, -0.312], [-7.69, 2.664, -0.312], [-3.076, 5.327, -0.312], [-4.614, 2.664, -0.312], [0.0, 0.0, -0.312], [-1.538, 2.664, -0.312], [-7.69, 4.44, 0.312], [-9.227, 1.776, 0.312], [-4.614, 4.44, 0.312], [-6.152, 1.776, 0.312], [-1.538, 4.44, 0.312], [-3.076, 1.776, 0.312], [-7.69, 4.44, 2.199], [-9.227, 1.776, 2.199], [-4.614, 4.44, 2.199], [-6.152, 1.776, 2.199], [-1.538, 4.44, 2.199], [-3.076, 1.776, 2.199], [-9.227, 3.552, 2.83], [-1.538, 0.888, 2.83], [-6.152, 3.552, 2.83], [-7.69, 0.888, 2.83], [-3.076, 3.552, 2.83], [-4.614, 0.888, 2.83], [-9.224, 3.56, 4.721], [-1.542, 0.892, 4.719], [-6.146, 3.546, 4.732], [-7.683, 0.892, 4.724], [-3.08, 3.554, 4.726], [-4.616, 0.883, 4.729], [-7.678, 4.445, 5.347], [-9.227, 1.781, 5.33], [-4.616, 4.437, 5.369], [-6.145, 1.771, 5.369], [-1.542, 4.442, 5.344], [-3.083, 1.778, 5.345], [-9.229, 1.782, 7.202], [-3.09, 1.78, 7.227], [-1.543, 4.44, 7.228], [-7.674, 4.448, 7.235], [-4.614, 4.437, 7.276], [-6.141, 1.768, 7.274], [-9.221, 0.01, 7.826], [-1.548, 2.647, 7.844], [-7.699, 2.669, 7.846], [-3.076, 0.02, 7.871], [-4.601, 2.662, 7.922], [-6.147, 5.319, 7.922], [-1.562, 2.622, 9.71], [-7.723, 2.678, 9.709], [-9.228, 0.013, 9.691], [-3.057, 0.031, 9.761], [-4.592, 2.659, 9.851], [-6.15, 5.32, 9.899], [-1.518, 4.418, 10.232], [-6.193, 1.839, 10.389], [-0.024, 1.77, 10.4], [-7.78, 4.423, 10.431], [-4.504, 4.434, 10.48], [-3.043, 1.766, 10.594], [-6.05, 4.997, 12.524], [-1.457, 3.814, 12.428], [-6.916, 2.186, 12.635], [-9.18, 1.691, 12.767], [-8.14, 4.293, 12.838], [-3.855, 4.621, 12.864], [-2.944, 1.977, 13.063], [-1.14, 5.245, 14.315], [-5.586, 1.051, 14.292], [-4.955, 3.243, 14.366], [-0.877, 2.855, 14.608], [-7.852, 0.092, 15.138], [-3.204, 0.671, 15.327], [-7.757, 2.589, 15.244], [-2.974, 3.521, 15.559], [-5.659, 4.435, 16.31], [-1.059, 1.636, 16.6], [-0.244, 4.314, 16.743], [-4.824, 1.796, 16.781], [-2.912, -0.05, 17.756], [-7.46, 0.863, 17.454], [-7.28, 3.275, 17.615], [-2.723, 2.91, 17.868], [-0.229, 0.222, 18.809], [-5.113, 0.565, 18.753], [-0.034, 2.616, 18.937], [-4.907, 3.478, 18.948], [-7.377, 4.48, 19.816], [-2.756, 1.72, 19.901], [-1.892, 4.382, 20.121], [-6.813, 1.813, 20.07]]}, "structure_relaxed_in_r2scan": {"lattice_angstrom": [[0.0, 5.327, 0.0], [-9.227, 0.0, 0.0], [-0.084, 0.778, 37.188]], "species": ["Ir", "Ir", "Si", "Si", "Si", "Si", "Si", "Ir", "Ir", "Ir", "Ir", "Ir", "Si", "Si", "Si", "Si", "Si", "Si", "C", "C", "C", "C", "C", "C", "Si", "Si", "Si", "Si", "Si", "Si", "C", "C", "C", "C", "C", "C", "Si", "Si", "Si", "Si", "Si", "Si", "C", "C", "C", "C", "C", "C", "Si", "Si", "Si", "Si", "Si", "Si", "C", "C", "C", "C", "C", "C", "Si", "Si", "Si", "Si", "Si", "Si", "C", "C", "C", "C", "C", "C", "Si", "Si", "Si", "Si", "Si", "Si", "C", "C", "C", "C", "C", "C", "Si", "Si", "Si", "Si", "Si", "Si", "C", "C", "C", "C", "C", "C", "Si", "Si", "Si", "Si", "Si", "Si", "C", "C", "C", "C", "C", "C", "Si", "Si", "Si", "Si", "Si", "Si", "C", "C", "C", "C", "C", "C", "Si", "Si", "Si", "Si", "Si", "Si", "Si", "Si", "Si", "Ir", "Ir", "Ir", "Ir", "Ir", "Ir", "Si", "Si", "Si", "Si", "Ir", "Ir", "Ir", "Ir", "Ir", "Ir", "Ir", "Ir", "Si", "Si", "Si", "Si", "Ir", "Ir", "Ir", "Ir", "Ir", "Ir"], "cartesian_positions_angstrom": [[-4.845, 4.507, -16.064], [-0.02, 5.388, -15.978], [-8.97, 2.463, -15.962], [-5.111, 2.118, -15.88], [-2.65, 2.191, -15.234], [-2.629, 4.898, -15.314], [-7.025, 4.994, -15.1], [-0.951, 3.501, -14.153], [-4.35, 0.864, -13.733], [-8.073, 1.37, -13.714], [-5.921, 3.312, -13.759], [-1.48, 0.808, -13.616], [-6.327, 0.051, -12.51], [-9.015, 5.098, -12.248], [-7.689, 3.074, -12.236], [-3.042, 5.039, -12.205], [-1.893, 2.664, -12.182], [-4.362, 2.66, -12.194], [-6.177, 0.022, -10.499], [-0.004, 5.319, -10.373], [-7.684, 2.701, -10.38], [-3.073, 5.303, -10.357], [-1.541, 2.669, -10.353], [-4.608, 2.651, -10.352], [-9.217, 1.778, -9.796], [-4.648, 4.447, -9.787], [-6.165, 1.773, -9.802], [-7.682, 4.462, -9.749], [-1.528, 4.442, -9.726], [-3.077, 1.76, -9.726], [-9.223, 1.781, -7.891], [-4.63, 4.449, -7.89], [-6.156, 1.773, -7.894], [-7.683, 4.451, -7.867], [-1.538, 4.442, -7.854], [-3.075, 1.77, -7.856], [-3.086, 3.557, -7.245], [-6.154, 3.549, -7.248], [-9.223, 3.553, -7.243], [-4.626, 0.89, -7.241], [-7.688, 0.895, -7.243], [-1.528, 0.893, -7.235], [-9.227, 3.55, -5.35], [-1.536, 0.892, -5.346], [-6.153, 3.548, -5.352], [-7.69, 0.89, -5.349], [-3.083, 3.556, -5.352], [-4.616, 0.888, -5.348], [-7.69, 4.44, -4.724], [-9.225, 1.777, -4.719], [-4.619, 4.441, -4.722], [-6.154, 1.775, -4.722], [-1.539, 4.441, -4.725], [-3.078, 1.778, -4.724], [-7.69, 4.44, -2.836], [-9.227, 1.776, -2.836], [-4.614, 4.44, -2.836], [-6.152, 1.776, -2.836], [-1.538, 4.44, -2.836], [-3.076, 1.776, -2.836], [-6.152, 5.327, -2.205], [-7.69, 2.664, -2.205], [-3.076, 5.327, -2.205], [-4.614, 2.664, -2.205], [0.0, 0.0, -2.205], [-1.538, 2.664, -2.205], [-6.152, 5.327, -0.312], [-7.69, 2.664, -0.312], [-3.076, 5.327, -0.312], [-4.614, 2.664, -0.312], [0.0, 0.0, -0.312], [-1.538, 2.664, -0.312], [-7.69, 4.44, 0.312], [-9.227, 1.776, 0.312], [-4.614, 4.44, 0.312], [-6.152, 1.776, 0.312], [-1.538, 4.44, 0.312], [-3.076, 1.776, 0.312], [-7.69, 4.44, 2.199], [-9.227, 1.776, 2.199], [-4.614, 4.44, 2.199], [-6.152, 1.776, 2.199], [-1.538, 4.44, 2.199], [-3.076, 1.776, 2.199], [-9.227, 3.552, 2.83], [-1.538, 0.888, 2.83], [-6.152, 3.552, 2.83], [-7.69, 0.888, 2.83], [-3.076, 3.552, 2.83], [-4.614, 0.888, 2.83], [-9.224, 3.558, 4.718], [-1.541, 0.89, 4.717], [-6.148, 3.547, 4.729], [-7.683, 0.888, 4.721], [-3.079, 3.553, 4.723], [-4.616, 0.882, 4.726], [-7.682, 4.442, 5.347], [-9.226, 1.779, 5.333], [-4.616, 4.436, 5.365], [-6.146, 1.77, 5.364], [-1.539, 4.441, 5.343], [-3.082, 1.777, 5.343], [-9.228, 1.778, 7.205], [-3.086, 1.78, 7.222], [-1.543, 4.439, 7.225], [-7.676, 4.445, 7.232], [-4.614, 4.432, 7.271], [-6.146, 1.769, 7.266], [-9.221, 0.006, 7.833], [-1.545, 2.648, 7.85], [-7.7, 2.668, 7.853], [-3.074, 0.019, 7.862], [-4.604, 2.653, 7.914], [-6.149, 5.321, 7.909], [-1.55, 2.632, 9.72], [-7.721, 2.676, 9.718], [-9.225, 0.016, 9.703], [-3.056, 0.036, 9.754], [-4.593, 2.652, 9.845], [-6.151, 5.319, 9.874], [-1.519, 4.425, 10.251], [-6.193, 1.831, 10.393], [-0.014, 1.766, 10.409], [-7.769, 4.425, 10.436], [-4.528, 4.435, 10.437], [-3.036, 1.776, 10.57], [-6.013, 5.02, 12.622], [-1.342, 3.8, 12.438], [-6.855, 2.164, 12.677], [-9.147, 1.681, 12.791], [-8.107, 4.263, 12.867], [-3.748, 4.726, 12.696], [-2.839, 2.005, 13.07], [-1.183, 5.275, 14.298], [-5.282, 1.146, 14.25], [-4.657, 3.339, 14.311], [-0.775, 2.819, 14.704], [-7.683, 0.071, 15.056], [-3.138, 0.63, 15.541], [-7.616, 2.507, 15.132], [-2.823, 3.492, 15.735], [-5.592, 4.49, 16.199], [-1.11, 1.517, 16.716], [-0.084, 4.268, 16.614], [-4.869, 1.875, 16.762], [-3.197, -0.038, 17.873], [-7.444, 0.848, 17.387], [-7.235, 3.247, 17.524], [-2.659, 2.925, 18.013], [-0.21, 0.205, 18.772], [-5.327, 0.616, 18.761], [0.022, 2.631, 18.868], [-5.184, 3.565, 18.859], [-7.507, 4.519, 19.923], [-3.288, 1.827, 19.965], [-1.934, 4.331, 20.036], [-6.903, 1.831, 20.119]]}}], "notes_on_the_results": {"notes": ["in 1 of its 2 cells the two crystals have mixed, so the interface isn't abrupt: the barrier there is that of the mixed layer found, and not of the contact's own crystal and face, and the interface energy includes the heat of that reaction, as far as this thin cell and short search let it go", "the search could add or remove atoms at the chemical potentials given, as if from a reservoir, and the interface energy includes what that gained; had the two crystals been their only source, with pure elements left over, the same cells would give 1.58 J/m², or less if those elements reacted in turn"]}, "run_times": ["structure search with the learned potential PET-MAD, 2 runs (157 to 240 atoms): 1,058 to 1,268 s each on 16 vCPUs (AMD EPYC).", "r²SCAN relaxation in our DFT code, 2 runs (157 to 240 atoms): 339 to 607 s each on 16 vCPUs (AMD EPYC).", "r²SCAN single point in our DFT code (240 atoms): 1,391 s on 16 vCPUs (AMD EPYC).", "r²SCAN single point in our DFT code (157 atoms): 114 s on 16 vCPUs (AMD EPYC)."]}